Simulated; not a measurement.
{"fragment": "RuO2", "formula": "RuO2", "covered_by": "O*, 4 in the cell, or 3.9 a nm²", "face": "Ru(0001)", "about": "Part of a network of reactions for the thermal atomic layer deposition of Ru on itself. The slab was cut from the crystal at rev-vdW-DF2's lattice (a = 2.711, c = 4.276 Å), and is 6.4 Å thick, with its lowest 50% of atoms held. In rev-vdW-DF2's tests of this slab with Cl, CO and an adatom, a finer k-mesh than the energies' moved an energy of adsorption by up to 0.01 eV (0.5%), a wider cell (where the site was the same) by 0.01 eV (0.6%), and more held layers by 0.07 eV (3.3%), where the percentages are of those energies' mean size.", "method": "Plane-wave PAW DFT in our DFT code. rev-vdW-DF2 made the structures and vibrations, from starts that learned potentials proposed, and r²SCAN+rVV10, optB88-vdW and RPBE are single points on those structures. optB88-vdW is close kin to rev-vdW-DF2, so their agreement shows little. RPBE has no dispersion, so it binds large fragments too weakly, to the slab and to each other. A star marks what is adsorbed. Energies are electronic, with no zero-point energy unless they say so. PET-MAD ran with D3 dispersion. The slab is Ru64, with its lowest 32 atoms held, in a cell of 1.02 nm² by 22.5 Å, with a dipole correction. Its k-mesh is 2×2 shifted for structures and 3×3 shifted for energies, which are extrapolated from a Gaussian smearing of 0.2 eV. Each energy had a search for lower electronic states. rev-vdW-DF2's also tested for a magnet, and the other methods have spin only where it found one. In a bond or a structure the slab's atoms are marked (s) and the layer's (l), and z is from the slab's highest atom under the layer alone. Atoms count as bonded within 1.22 times the sum of their covalent radii plus 0.1 Å, and hollows of different stacking aren't told apart. Wavenumbers are with the slab held still, so by the reduced mass the stretch of a bond to one of its atoms is too low, by up to about half where that atom is much the lighter. The layer is held still too, so the stretch of a heavy atom's bond to one of its light atoms can be several times too low. The layer's copies are spectators, and whatever the equation names is added to them. Every structure has that same count, which stay whole on the slab but are arranged anew, and its energy is taken against the layer alone, as its own search arranged it, which needn't be the lowest way. What is added can squeeze the spectators into the rest of a small cell, which can cost more than on a wide face at this coverage. Only a metal atom that is added, bare or in a complex, may bond to spectators, and not if one of its ligands is their like. Any other bond to one counts as another species, and so as another step. Whether such a layer would form, or last at a process's temperature, isn't tested here.", "the_layer_alone_in_rev-vdW-DF2": {"copies_by_their_bonds": {"O to 3 Ru": 4}}, "known_errors": ["Against 9 binding energies of H, O and small molecules on Ru, Rh and Ir, derived from measurements, the mean absolute error was 0.33 eV (29% of the mean size) in rev-vdW-DF2, 0.49 (43%) in r²SCAN+rVV10, 0.33 (29%) in optB88-vdW and 0.29 (25%) in RPBE. In rev-vdW-DF2, all of them were too strong. RPBE's error is mostly that of NH₃ and two alkanes, which it binds too weakly or not at all. In rev-vdW-DF2, 7 differences between them of over 0.2 eV (0.61 on average) were 25% off, and 100% had the right sign. So rev-vdW-DF2 missed our pass mark (0.2 eV and 25%, with differences under 50% off and 85% right in sign). Trends between faces are barely tested. No measured case had a halogen, a precursor or a large ligand, or was on Mo or a compound.", "In all 26 whole reactions that were checked against tabulated enthalpies (of metal halides, carbonyls and RuO₄), all four methods put the way from the gaseous precursor to the film too far uphill, by a mean 1.6 to 1.9 eV a molecule (47% to 57% of the mean size). Their spread doesn't show this error, and how it's shared among the steps is unknown.", "That check is of clean faces. Among spectators only two values were checked, water's binding among O on Ru and CO's barrier to burning among O on Rh (with 0.44 of a layer, against the measured 0.5), and the mean absolute error was 0.18 eV (20% of the mean size) in rev-vdW-DF2, 0.33 (37%) in r²SCAN+rVV10, 0.18 (21%) in optB88-vdW and 0.27 (30%) in RPBE. These are too few for a pass.", "A lower arrangement may exist. A fragment that is no step's reactant has seldom had such a start.", "Of 161 random states and tops on covered faces, a search twice as long from another seed found one lower by over 0.1 eV for 29 (18%), by 1.12 eV at most, and only a higher one for 25. It found one for 1 of the 2 that had none.", "In 14 random cases with no spin in the narrower cells, VASP's r²SCAN+rVV10 gave the saddles' heights over their two ends within 0.008 eV of this program's on average (1.0% of their mean size), and 0.04 eV at worst."], "search": "The learned potential PET-MAD relaxed 56 starts, and then 32 changes to the lowest. Some were set aside, as it bonded to a spectator (1 start). Another learned potential relaxed the lowest again. DFT relaxed 5 of the proposed structures.", "reaction": "RuO2(g) → RuO2*", "its_energy_eV": {"covered": {"rev-vdW-DF2": -4.35, "r²SCAN+rVV10": -4.65, "optB88-vdW": -4.27, "RPBE": -2.99, "range": "1.66 eV, 41% of their mean size (0.38 eV without RPBE)", "signs": "agree"}, "clean": {"rev-vdW-DF2": -5.03, "r²SCAN+rVV10": -5.51, "optB88-vdW": -4.96, "RPBE": -3.54}}, "rise_from_the_clean_face_eV": {"rev-vdW-DF2": 0.68, "r²SCAN+rVV10": 0.86, "optB88-vdW": 0.68, "RPBE": 0.55, "range": "0.31 eV, 45% of their mean size (0.18 eV without RPBE)", "signs": "agree"}, "in_rev-vdW-DF2": {"bonded": "Ru to 4 Ru; O to 1 Ru (×2)", "bonded_on_the_clean_face": "Ru to 3 Ru; O to 2 Ru (×2)", "bonds_to_the_slab_Å": {"Ru1–Ru(s)": [2.38, 2.38, 2.85, 2.85], "O2–Ru(s)": [1.98], "O3–Ru(s)": [2.0]}, "own_bonds_Å": {"Ru1–O2": 1.87, "Ru1–O3": 1.85}, "bader_charge_e": -0.83, "bader_charges_e": {"Ru1": 0.78, "O2": -0.8, "O3": -0.81}, "work_function_eV": {"the_layer_alone": 5.46, "with_it": 5.71}, "wavenumbers_cm-1": "94 124 167 184 206 324 341 609 630", "to_the_nearest_spectators_Å": ["O2–O(l) 3.55", "O2–O(l) 3.58", "O3–O(l) 4.26"], "structure_Å": "Ru1 0.00 0.00 1.74; O2 -0.02 -1.85 2.00; O3 -0.02 1.82 2.05; Ru(s) -0.01 -2.32 0.08; Ru(s) -1.53 -0.07 -0.09; Ru(s) 0.01 2.35 0.12; Ru(s) 1.55 -0.06 -0.07; O(l) -2.80 -3.89 1.16; O(l) 2.75 -3.95 1.14; O(l) 3.98 3.04 1.26"}, "run_times": ["a search for a fragment's layers with the learned potential PET-MAD (82 atoms): 707 s on 16 vCPUs (AMD EPYC).", "anneals by molecular dynamics, and relaxations with a learned potential, and not DFT (68 atoms): 100 s on one shared H100.", "relaxations with a learned potential, and not DFT, 2 runs (68 to 71 atoms): 1 s each on one shared H100.", "rev-vdW-DF2 relaxation of a slab in our DFT code, 10 runs (68 to 71 atoms): 27 to 334 s each on 16 vCPUs (AMD EPYC, Intel Xeon).", "rev-vdW-DF2 single point on a slab in our DFT code, with a search for lower electronic states, 4 runs (68 to 71 atoms): 15 to 562 s each on 16 vCPUs (AMD EPYC, Intel Xeon).", "a search for a fragment's poses with the learned potential PET-MAD (67 atoms): 90 s on 16 vCPUs (AMD EPYC).", "a search for a fragment's poses among spectators with the learned potential PET-MAD (71 atoms): 95 s on 16 vCPUs (AMD EPYC).", "r²SCAN+rVV10 single point on a slab in our DFT code, with a search for lower electronic states, 2 runs (68 to 71 atoms): 116 to 190 s each on 16 vCPUs (AMD EPYC).", "optB88-vdW single point on a slab in our DFT code, with a search for lower electronic states, 2 runs (68 to 71 atoms): 42 to 105 s each on 16 vCPUs (AMD EPYC, Intel Xeon).", "RPBE single point on a slab in our DFT code, with a search for lower electronic states, 2 runs (68 to 71 atoms): 25 to 75 s each on 16 vCPUs (AMD EPYC, Intel Xeon).", "rev-vdW-DF2 force constants of an adsorbate by finite differences in our DFT code (71 atoms): 275 s on 16 vCPUs (AMD EPYC)."]}